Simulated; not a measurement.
{"formula": "Co3Pt", "space_group": "P6_3/mmc", "property": "magnetocrystalline anisotropy and orbital moments", "method": {"name": "r²SCAN with spin–orbit coupling, in the projected form, by second variation, summed by tetrahedra, without the spins' canting", "program": "dft", "known_error": "On 20 ferromagnetic metals in our tests, given their measured structures and orders, it had the measured easy direction for 16 and the anisotropy constant within a factor of two for 10, but another order can reverse its sign. r²SCAN has no unique form for spins that can tilt. On 60 random magnets with small cells, in the DFT code but with smearing, older PAW data and coarser k-meshes, the spin–orbit part in its multicollinear form, which we trust less, differed from the projected form's by a median of 21%, and had the other sign for 6."}, "notes": ["With so heavy an element, second variation can be a third off a self-consistent result.", "The anisotropy is for 0 K, and includes the dipolar energy. We haven't tested the orbital moments against measurements.", "The remaining notes are on the crystal's structure and ground state.", "r²SCAN can give a metal moments that are too large, or that the real one lacks, and can choose the wrong order."], "values": {"anisotropy_constant_MJ_per_m3": -2.82, "anisotropy_energy_meV_per_magnetic_atom": -0.28, "easy_plane_at_right_angles_to": "c", "direction_is_clear_of_the_k_point_error": true, "field_that_turns_it_out_of_the_plane_T": 4.9, "spin_magnetisation_T": 1.46, "orbital_moments_μB": {"spins along c": {"Co": 0.076, "Pt": 0.085}, "spins along a": {"Co": 0.077, "Pt": 0.087}}}, "measured": ["Measured: magnetic anisotropy constant 2.1 MJ/m³ (hexagonal, 298 K).", "Measured: magnetic anisotropy constant 2 MJ/m³ (hexagonal).", "Measured: magnetic anisotropy constant 2 MJ/m³ (hcp, uniaxial Ku, rounded to one digit).", "Measured: saturation magnetisation 1.382 T (hexagonal)."], "structure": {"cell": {"a": 5.194, "c": 4.108}, "sites": [["Co", "6h", 0.8433, 0.6866, 0.25], ["Pt", "2c", "1/3", "2/3", 0.25]], "relaxed_in": "r²SCAN", "starting_structure": "a calculated one from the Materials Project"}, "ground_state": {"method": "r²SCAN", "program": "dft", "energy_above_hull_meV_per_atom": 0, "magnetic_order": "ferromagnetic"}, "notes_on_the_results": {"notes": ["Spin–orbit coupling is added to the collinear state by second variation. In r²SCAN the spin moments within atomic spheres are Co 2.04, Pt 0.34 μB. The magnetic atoms are taken to be those of Co.", "The spins lie in the plane at right angles to c. Along c they cost 0.282 meV per magnetic atom more, so K = −2.82 MJ/m³, to within about 0.40 from the k-points and how they are summed.", "In meV per magnetic atom, the energy along a less that along c is made of −0.208 from spin–orbit coupling in second variation with smearing, −0.079 from removing the smearing and +0.006 from the dipolar fields between the atoms (without a sample's shape). Half the change in each element's spin–orbit energy is Co −0.039, Pt −0.151. That splits what two elements cause together equally between them, and would add up to the first part if second order were exact.", "Orbital moments are means over a site's atoms, projected on orthogonalised (Löwdin) atomic orbitals, in second variation, and positive where parallel to the atom's spin.", "As a magnet it has no easy axis, and so no magnetic hardness.", "The dipolar part is summed over the spin density of the run without spin–orbit coupling. It leaves out each atom's field on itself, taking an atom to be all the points that lie nearest to it.", "In its projected form, r²SCAN sees the spin density only along the direction that is being tested, so a tilt of the spins away from that direction has no exchange field. Symmetry lets the spins cant when they lie along some of these directions. The projected form leaves out the energy of that canting, which can exceed the whole anisotropy, and reverse its sign.", "The finest k-mesh has 11,907 points. The directions' energies are summed on it by tetrahedra, which have no smearing but converge more slowly with the k-mesh. The density, the spin and orbital moments and the elements' shares have a Gaussian smearing of 0.1 eV. The PAW data and the cutoff, of 627 eV, are the defaults of the DFT code."]}, "run_times": {"this_property": ["r²SCAN single point (8 atoms, 441 k-points, spin-polarised): 20 s on 4 vCPUs (Intel Xeon).", "NumPy and SciPy, dipolar sum over the spin density: 5 s on 4 vCPUs (Intel Xeon).", "r²SCAN single point with force-theorem magnetic anisotropy, continued from the converged state, 2 runs (8 atoms, 441 k-points, spin-polarised): 2.9 min (3,528-point k-mesh for the non-self-consistent bands) and 5.2 min (11,907-point k-mesh for the non-self-consistent bands) on 4 vCPUs (Intel Xeon).", "Together these used 34 vCPU-minutes."]}}